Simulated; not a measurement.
{"formula": "SrSn3", "space_group": "R-3m", "property": "electric field gradients and quadrupole couplings", "method": {"name": "r²SCAN", "program": "dft", "known_error": "In our tests on 74 crystals, 83 quadrupole couplings of various elements lay typically 10% from the measured ones, and within 25% four times in five, though small ones can be far off."}, "notes": ["The gradients are for atoms at rest. Vzz is the tensor's principal value of largest size. A coupling is the size of eQVzz/h, for the isotope's tabulated quadrupole moment Q (Stone, IAEA, INDC(NDS)-0833, 2021). A site's number counts its element's sites in the structure's order.", "Spin–orbit coupling is left out, which can move the gradients at and beside Sn. In our tests it moved some heavy elements' by next to nothing, and Bi's in Bi₂Se₃ by over half.", "The remaining notes are on the crystal's structure and ground state.", "r²SCAN puts grey tin, the reference for Sn, about 0.1 eV per atom too far below white tin, the metal (against the real difference in Mehl et al., arXiv:2010.07168). So a metal's formation energy can be about 0.1 eV too high for each Sn atom, as our fit to measured intermetallics also finds, with a wide scatter. That changes its energy above the hull only where elemental Sn is a competing phase."], "caution": "Some of these results are doubtful; see the notes after them.", "structure": {"cell": {"a": 6.918, "c": 34.377}, "sites": [["Sr", "6c", 0, 0, 0.138], ["Sr", "6c", 0, 0, 0.2969], ["Sn", "18h", 0.1451, 0.8549, 0.4519], ["Sn", "18h", 0.1556, 0.8444, 0.0464]], "relaxed_in": "r²SCAN", "starting_structure": "a calculated one from the Materials Project"}, "values": {"sites": {"Sr1": {"Vzz_1e21_V_per_m2": -0.1, "asymmetry": 0.0, "Vzz_axis": "along c", "isotope": "87Sr", "quadrupole_coupling_size_MHz": 0.77, "highest_NQR_line_MHz": 0.128}, "Sr2": {"Vzz_1e21_V_per_m2": 1.82, "asymmetry": 0.0, "Vzz_axis": "along c", "isotope": "87Sr", "quadrupole_coupling_size_MHz": 13.4, "highest_NQR_line_MHz": 2.24}, "Sn1": {"Vzz_1e21_V_per_m2": -2.76, "asymmetry": 0.93}, "Sn2": {"Vzz_1e21_V_per_m2": 12.6, "asymmetry": 0.44}}}, "ground_state": {"method": "r²SCAN", "program": "dft", "energy_above_hull_meV_per_atom": 63, "magnetic_order": "none"}, "notes_on_the_results": {"notes": ["At Sr1, a coarser mesh of k-points changes the gradient by 13%.", "At Sn1 and Sn2, a coarser mesh of k-points may change the gradient by up to a quarter, or by 0.04 × 10²¹ V/m² where it is small.", "Where the asymmetry is near 1, Vzz's sign and axis say little."]}, "run_times": {"this_property": ["r²SCAN single point with electric field gradients, 2 runs (16 atoms): 9 s (196 k-points) and 15 s (500 k-points) on 16 vCPUs (AMD EPYC)."]}}